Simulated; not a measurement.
{"formula": "CsRb(N3)2", "space_group": "I422", "property": "spin–orbit splittings at the band edges", "method": {"name": "r²SCAN with spin–orbit coupling", "program": "dft", "known_error": "In our tests on 11 semiconductors with no atom heavier than tellurium, r²SCAN's split-off energies were typically 5% under the measured ones (in Carrier and Wei, arXiv:cond-mat/0403409), while its gaps are usually too narrow, and its spin splittings have had only one test against measurement (Sakano et al., arXiv:1205.3005)."}, "notes": ["The bands, and so the gap, were made self-consistent with spin–orbit coupling, with no atom moved.", "Coordinates of k are in the reciprocal axes of the conventional cell.", "The remaining notes are on the crystal's structure and ground state.", "r²SCAN makes azides too stable beside N₂. So an azide can seem stable though the real one would release energy by giving off N₂.", "The gap in r²SCAN is typically 20 to 30% too narrow, by our tests."], "structure": {"cell": {"a": 6.459, "c": 7.816}, "sites": [["Cs", "2a", 0, 0, 0], ["Rb", "2b", 0, 0, 0.5], ["N", "4d", 0, 0.5, 0.25], ["N", "8j", 0.3711, 0.8711, 0.25]], "relaxed_in": "r²SCAN", "starting_structure": "a calculated one from the Open Quantum Materials Database"}, "values": {"r²SCAN_gap_without_the_coupling_eV": 4.7, "r²SCAN_gap_with_the_coupling_eV": 4.7, "valence_top_at": "zone-boundary point k = (0, 0, 1)", "conduction_bottom_at": "zone-boundary point k = (0, 0, 1)", "valence_spin_splitting_meV": 0, "valence_spin_splitting_coefficient_α_eV_Å": "under 0.05", "conduction_spin_splitting_meV": 0, "conduction_spin_splitting_coefficient_α_eV_Å": "under 0.05"}, "ground_state": {"method": "r²SCAN", "program": "dft", "energy_above_hull_meV_per_atom": 7, "magnetic_order": "none"}, "notes_on_the_results": {"notes": ["Without the coupling, the valence edge at the zone-boundary point k = (0, 0, 1) has three levels within 265 meV. With it, the second pair of levels there lies 259 meV lower than the first, and the third 270 meV lower. The closest fit to one threefold level has a split-off energy of 16 meV. That doesn't count as a value, since unrelated levels can fit so small an energy by chance.", "Without the coupling, the conduction edge isn't a threefold level that lies clear of the other bands, so it gets no split-off energy.", "Spins at the valence edge: the band's two branches lie within 1 meV of each other. Near the zone-boundary point k = (0, 0, 1) they have no splitting that is linear in k, or one with a coefficient under 0.05 eV Å.", "Spins at the conduction edge: the band's two branches lie within 1 meV of each other. Near the zone-boundary point k = (0, 0, 1) they have no splitting that is linear in k, or one with a coefficient under 0.05 eV Å. The fit gives about 0.005, which is too small to be resolved here."]}, "run_times": {"this_property": ["r²SCAN+SOC single point with band energies (8 atoms, 75 k-points, with a search for the band edges over many further k-points): 11 s on 16 vCPUs (Intel Xeon)."]}}